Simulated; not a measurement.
{"formula": "SrAl2Po4", "space_group": "Cccm", "property": "Bader charges", "method": {"name": "r²SCAN+rVV10, with Bader's analysis of the density", "program": "our DFT code", "known_error": "In our tests on over 100 crystals, our DFT code's and VASP's mean charges of an element differed by 0.01 e in the median, and by about 0.3 e at most, in perchlorates, where our DFT code's match a calculation with all the electrons."}, "notes": ["A Bader charge is not an oxidation state: in a salt it's usually smaller, and in an alloy it also counts how the atoms share the space.", "Our own script averages the atoms' charges, and gives any maximum of the density on a bond between two like atoms of a non-metal or metalloid to those atoms.", "The values leave out spin–orbit coupling.", "The remaining notes are on the crystal's structure and ground state.", "Nearly all the compounds of Po from which the hull is built are copies of like elements' compounds, so a missing competing phase is likelier than usual.", "Without spin–orbit coupling, the gap in r²SCAN+rVV10 of a compound of Pb, Bi or Po can be far wider than the real one, as it is in PbTe and Bi₂Te₃.", "With spin–orbit coupling a gap in r²SCAN+rVV10 is usually too narrow, so it needn't be nearer the real one than the gap without."], "structure": {"cell": {"a": 6.898, "b": 12.022, "c": 12.046}, "sites": [["Sr", "4a", 0, 0, 0.25], ["Al", "8l", 0.0009, 0.2555, 0], ["Po", "8k", 0.25, 0.25, 0.1765], ["Po", "8l", 0.2415, 0.9262, 0]], "relaxed_in": "r²SCAN+rVV10", "starting_structure": "a guess, made by putting other elements into another crystal's structure, with its cell estimated from like compounds, by learned potentials and a fit to DFT's volumes"}, "values": {"mean_charges_e": {"Sr": 1.49, "Al": 1.77, "Po": -1.26}, "mean_basin_volumes_Å3": {"Sr": 22.2, "Al": 10.1, "Po": 51.0}}, "ground_state": {"method": "r²SCAN+rVV10", "program": "our DFT code", "energy_above_hull_meV_per_atom": 0, "magnetic_order": "none"}, "run_times": {"this_property": ["Our DFT code, r²SCAN+rVV10 single point with Bader charges (14 atoms, 108 k-points): 36 s on 16 vCPUs (Intel Xeon)."]}}